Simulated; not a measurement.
{"series": "Capture at the (+1/0) level of N_i in wurtzite AlN, alone and with a neighbouring defect", "what_changes": "the neighbour", "about": "These values are gathered from the members' own records, and the series may have further members that aren't given here. A pair of members is compared in the methods that have both. The methods disagree on it if two put it in opposite orders, each by more than any stated margin, and it's otherwise too close to tell if one is within that margin. Signs are counted likewise. A percentage is null where the mean size is within the margin. Agreement between methods doesn't show that they're right.", "quantities": [{"quantity": "the level above the valence band, in eV", "methods_and_checks": ["DFT, in supercells of 120 to 224 sites, with the screened hybrid HSE06, r²SCAN with 1/ε∞ of exact exchange (DD-r²SCAN), the middle-range hybrid HISS and plain r²SCAN. Each has its own band edges and its own curves, along the line between the two charges' minima. A small v is a vacancy. HSE06's levels passed their lab check, missing 55 measured ones, mostly in Si, Ge and GaN, by 0.13 eV on average (10% of the gap), while HISS's and r²SCAN's failed it. HSE06's differences within a host missed by 0.14 eV, nearly their own mean size, its only three in oxides were about 0.4 eV too shallow, and no gate oxide or silicon nitride was checked."], "members": [{"member": "N_i", "HSE06": 2.22, "DD-r²SCAN": 2.77, "HISS": 2.67, "r²SCAN": 1.7}, {"member": "H_i–N_i", "note": "Its own record has further notes.", "DD-r²SCAN": 2.43, "HISS": 2.37, "r²SCAN": 1.37}, {"member": "B_Al–N_i", "note": "Its own record has further notes.", "HSE06": 1.62, "DD-r²SCAN": 2.17, "HISS": 2.07, "r²SCAN": 1.12}, {"member": "N_i–N_i", "note": "Its own record has further notes.", "HSE06": 2.67, "DD-r²SCAN": 3.16, "HISS": 3.14, "r²SCAN": 2.08}, {"member": "Si_Al–N_i", "HSE06": 1.74, "DD-r²SCAN": 2.23, "HISS": 2.18}, {"member": "S_N–N_i", "note": "Its own record has further notes. At the charge +1 the two parts aren't bonded to each other, but lie on opposite sides of one Al. At the charge 0 the two parts aren't bonded to each other, but lie on opposite sides of one Al.", "HSE06": 2.31, "DD-r²SCAN": 2.85, "HISS": 2.8, "r²SCAN": 1.76}, {"member": "Sc_Al–N_i", "note": "Its own record has further notes."}, {"member": "Ga_Al–N_i", "note": "Its own record has further notes.", "HSE06": 2.31, "DD-r²SCAN": 2.86, "HISS": 2.76, "r²SCAN": 1.79}, {"member": "Y_Al–N_i", "note": "Its own record has further notes."}, {"member": "Zr_Al–N_i", "note": "Its own record has further notes.", "HSE06": 1.88, "HISS": 2.34, "r²SCAN": 1.34}, {"member": "Hf_Al–N_i", "note": "Its own record has further notes.", "HSE06": 1.85, "DD-r²SCAN": 2.37, "HISS": 2.31, "r²SCAN": 1.31}]}, {"quantity": "the mean of the two charges' relaxation energies, in eV"}, {"quantity": "the classical barrier to capturing an electron, in eV, where the level is in the gap and the curves give one under 2.5", "methods_and_checks": ["DFT, in supercells of 120 to 224 sites, with the screened hybrid HSE06, r²SCAN with 1/ε∞ of exact exchange (DD-r²SCAN), the middle-range hybrid HISS and plain r²SCAN. Each has its own band edges and its own curves, along the line between the two charges' minima. A small v is a vacancy. These missed their lab check: half of 16 in HSE06 were 0.12 to 2.3 eV where the measured activation energy is under 0.09, so a high one doesn't show that the real capture is slow."], "members": [{"member": "N_i", "note": "HSE06's and r²SCAN's rest on an extended curve."}, {"member": "H_i–N_i", "note": "Its own record has further notes. HSE06's is not found, as the level stops moving."}, {"member": "B_Al–N_i", "note": "Its own record has further notes. HSE06's is not found, as the level stops moving."}, {"member": "N_i–N_i", "note": "Its own record has further notes. HSE06's is not found, as the level stops moving."}, {"member": "Si_Al–N_i"}, {"member": "S_N–N_i", "note": "Its own record has further notes. At the charge +1 the two parts aren't bonded to each other, but lie on opposite sides of one Al. At the charge 0 the two parts aren't bonded to each other, but lie on opposite sides of one Al. HSE06's is not found, as the level stops moving."}, {"member": "Sc_Al–N_i", "note": "Its own record has further notes. HSE06's is not found, as the level stops moving."}, {"member": "Ga_Al–N_i", "note": "Its own record has further notes."}, {"member": "Y_Al–N_i", "note": "Its own record has further notes. HSE06's and r²SCAN's rest on an extended curve."}, {"member": "Zr_Al–N_i", "note": "Its own record has further notes. HSE06's is not found, as the level stops moving."}, {"member": "Hf_Al–N_i", "note": "Its own record has further notes. HSE06's is not found, as too few points count."}]}, {"quantity": "the classical barrier to capturing a hole, in eV, where the level is in the gap and the curves give one under 2.5", "methods_and_checks": ["DFT, in supercells of 120 to 224 sites, with the screened hybrid HSE06, r²SCAN with 1/ε∞ of exact exchange (DD-r²SCAN), the middle-range hybrid HISS and plain r²SCAN. Each has its own band edges and its own curves, along the line between the two charges' minima. A small v is a vacancy. These missed their lab check: half of 16 in HSE06 were 0.12 to 2.3 eV where the measured activation energy is under 0.09, so a high one doesn't show that the real capture is slow."], "members": [{"member": "N_i"}, {"member": "H_i–N_i", "note": "Its own record has further notes. HSE06's, DD-r²SCAN's, HISS's and r²SCAN's rest on an extended curve.", "HSE06": 0.08, "r²SCAN": 0.0}, {"member": "B_Al–N_i", "note": "Its own record has further notes. HSE06's, DD-r²SCAN's and HISS's rest on an extended curve.", "HISS": 0.06, "r²SCAN": 0.0}, {"member": "N_i–N_i", "note": "Its own record has further notes. HSE06's and DD-r²SCAN's rest on an extended curve."}, {"member": "Si_Al–N_i", "note": "r²SCAN's rests on an extended curve.", "r²SCAN": 0.03}, {"member": "S_N–N_i", "note": "Its own record has further notes. At the charge +1 the two parts aren't bonded to each other, but lie on opposite sides of one Al. At the charge 0 the two parts aren't bonded to each other, but lie on opposite sides of one Al."}, {"member": "Sc_Al–N_i", "note": "Its own record has further notes. r²SCAN's rests on an extended curve."}, {"member": "Ga_Al–N_i", "note": "Its own record has further notes."}, {"member": "Y_Al–N_i", "note": "Its own record has further notes. DD-r²SCAN's and HISS's rest on an extended curve."}, {"member": "Zr_Al–N_i", "note": "Its own record has further notes.", "r²SCAN": 0.08}, {"member": "Hf_Al–N_i", "note": "Its own record has further notes.", "r²SCAN": 0.06}]}]}